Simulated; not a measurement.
{"property": "binding of a point defect to a dislocation", "host": "Si", "host_structure": "diamond-cubic", "dislocation": "Lomer edge dislocation", "burgers_vector": "1/2⟨110⟩, 3.85 Å long", "line": "⟨110⟩", "glide_plane": "{001}", "form": "5/7 ring (rings as seen along the line)", "defect": "interstitial Au", "series": ["Interstitials at the Lomer edge dislocation in Si, by defect", "Interstitial Au at the dislocations of Si, by dislocation", "Interstitial Au at the Lomer edge dislocation in diamond-cubic elements, by host"], "definition": "The defect's energy in the perfect crystal less that at its best place found at the core, each over the same cell without it, so that a positive value means attraction. The defect is defined by the atoms added and removed, and may take any shape. The main value has the Fermi level at the middle of each method's own gap, and on each side the charge that HSE06 makes stable there, among those found. The cores' own bands keep their filling.", "cell": "A periodic cell of 560 atoms, 15.4 Å long along the line, has two straight dislocations of opposite sign. Each lies 19 Å from the nearest other, and the cell was strained to cancel its mean stress, except along the line. One dislocation takes the defect.", "method": "Plane-wave PAW DFT in our DFT code, at 0 K, with no vibrations or spin–orbit coupling. Every run has a cutoff of 330 eV (the middle of its fade, and below the program's default for many elements) and Gaussian smearing of 0.01 eV. r²SCAN relaxed the structures, at its own lattice. The values in HSE06 and a dielectric-dependent r²SCAN hybrid (8.5% exact exchange, which is 1/ε∞ in r²SCAN) are single points on those. Each supercell's energy follows our DFT code's search for lower electronic states, magnetic ones included. The reference is a perfect supercell of 576 atoms with the same length along the line. Forces are under 0.02 eV/Å, at the k-point (¼, ¼, ¼). Charged cells have Kumagai and Oba's correction, with r²SCAN's static permittivity (a mean of 11.7), and the two cells are aligned by the potential at the atoms farthest from the cores. A charge counts only where our own test finds its carriers bound to the defect, and not spread through the cell or along a core. A carrier that only a hybrid's own relaxation would trap is missed.", "search": "At the core the learned potential PET-MAD made 96 relaxations, from unlike hollows and other places and from random leaps. At each charge of the main search another learned potential relaxed 76 starts. In 152 more in all, the interstitial had changed places with a near atom. DFT relaxed 14 structures: the lowest of those, and at other charges its own lowest. The perfect crystal was searched likewise, with 14 in DFT.", "known_errors": "This kind of calculation missed its small check against measurements. In Si, r²SCAN binds neutral O 44% and neutral B 90% more strongly than measured, and neutral Au 53% more weakly, though measurements average over sites. A weaker check of sites, mostly against images of nitride alloys, passed with 9 of 10: in eight cases in GaN, AlN and diamond (four from one experiment) r²SCAN puts the solute on the observed side of the core, as its size alone would, and in GaN it picks the dislocation that gathers more Al, but not the one that gathers more Mg. Binding energies in other hosts, and the charge levels, are unchecked. In 15 repeats, a cell with 1.8 times the atoms changed r²SCAN's binding by 0.025 eV (3%) on average, and by up to 0.08 eV (20%) for a charged dopant in GaAs. In 5, a longer line changed it by 0.016 eV (1%) on average. In 29 random cases, two searches from different seeds, one twice as wide and neither with exchanges of atoms, gave main values within 0.05 eV in 25. For a vacancy and an interstitial in SiC they differed by 0.6 and 0.7 eV (19 and 66%). In 6 cases the energy at some charge differed by over 0.1 eV, so the other charges and the levels are less sure. On 67 bindings in 14 semiconductors, r²SCAN in VASP differed by 0.024 eV (2%) on average, and at most by 0.18 eV (43%), for Cu in InP. That leaves out five in which VASP ended in another spin state, and those in which it gave no value. In 58 tests of r²SCAN, PBEsol and RPBE on small cells, these settings gave forces within 0.5% of those at 600 eV with the default cores.", "doubts": ["Some of these results are doubtful; see the notes after them."], "charge": {"at_the_core": 0, "in_the_perfect_crystal": 1}, "binding_energy_eV": {"r²SCAN": 1.92, "HSE06": 1.83, "dielectric-dependent r²SCAN hybrid": 1.91}, "by_charge": {"+3": {"r²SCAN at the core": "leaves holes in a band", "r²SCAN in the perfect crystal": "not calculated"}, "+1": {"r²SCAN at the core": "4 Si at 2.38–2.78 Å, 0.0 μB", "r²SCAN in the perfect crystal": "6 Si at 2.45 Å, 0.0 μB", "binding_eV": {"r²SCAN": 1.86, "HSE06": 1.82}}, "0": {"r²SCAN at the core": "6 Si at 2.51–2.92 Å, 1.0 μB", "r²SCAN in the perfect crystal": "10 Si at 2.49–2.81 Å, 1.0 μB", "binding_eV": {"r²SCAN": 2.21, "HSE06": 2.23}}, "−1": {"r²SCAN at the core": "6 Si at 2.49–2.98 Å, 0.0 μB", "r²SCAN in the perfect crystal": "5 Si at 2.29–2.59 Å, 0.0 μB", "binding_eV": {"r²SCAN": 2.45, "HSE06": 2.48}}, "−3": {"r²SCAN at the core": "leaves electrons in a band", "r²SCAN in the perfect crystal": "leaves electrons in a band"}}, "charge_levels": {"about": "Transitions between the charges that count, in eV above the perfect crystal's valence edge, so with no shallow, hydrogen-like ones. HSE06 has only the charges that r²SCAN makes stable in or near its gap, at the core or in the crystal. The core's are given only within the window in which the clean core stays neutral, as judged by the clean array's bands and by opening a bond to trap two carriers.", "r²SCAN": {"crystal's_gap": 0.77, "in_the_perfect_crystal": {"+1/0": 0.68, "0/−1": 0.7}, "window": [0.21, 0.54], "at_the_core": {"+1/0": 0.32, "0/−1": 0.46}, "binding_eV_with_the_Fermi_level_at_the_window's_ends": [1.86, 2.15]}, "HSE06": {"crystal's_gap": 1.15, "in_the_perfect_crystal": {"+1/−1": 0.95}, "window": [0.23, 0.93], "at_the_core": {"+1/0": 0.57, "0/−1": 0.68}, "binding_eV_with_the_Fermi_level_at_the_window's_ends": [1.82, 2.43]}}, "by_place": {"about": "r²SCAN's binding at each unlike place that it relaxed, with the charge +1 there and in the perfect crystal. ", "columns": ["x from the core's middle (Å)", "y", "the clean site's volume (% over the crystal's)", "nearest atoms", "binding (eV)"], "rows": [[-0.6, -1.2, 8.6, "4 Si at 2.38–2.78 Å", 1.86], [1.0, -2.3, 12.8, "6 Si at 2.52–2.87 Å", 1.7], [4.5, -1.2, 4.7, "6 Si at 2.46–3.01 Å"]]}, "structures_in_r²SCAN": {"about": "Of the main states. Atoms are given in Å from the guest, with z along the line, and at the core y normal to {001}. The crystal's nearest neighbours are 2.36 Å apart. An interstitial's clean site is the six nearest atoms of the clean cell. A Löwdin charge depends on its basis, and suits only a comparison of the two places.", "clean_core": {"period_ang": 3.85, "in_7.70_ang_of_line": {"rings_of_3_4_5_or_7_atoms": {"5": 4, "7": 4}, "atoms_without_their_four_usual_neighbours": {}}, "shortest_and_longest_bonds_ang": {"Si–Si": [2.27, 2.56]}, "least_and_greatest_bond_angle_deg": [96, 129]}, "at_the_core": {"ang_from_the_core's_middle": 2.5, "side": "away from the extra half-plane (stretched)", "clean_site's_Voronoi_volume_percent_over_the_crystal's": 12.8, "electron's_potential_energy_at_the_clean_site_over_the_far_atoms'_eV": -0.47, "nearest_atoms": "6 Si at 2.51–2.92 Å", "host_atoms_that_moved_over_0.3_bonds": 0, "Lowdin_charge_e": 0.63, "moment_added_to_the_cell_muB": 1.0, "guest's_Hirshfeld_moment_muB": 0.07, "atoms": ["Au 0.00 0.00 0.00", "Si -1.45 -0.97 1.80", "Si -1.45 -0.97 -1.81", "Si 1.66 0.62 1.78", "Si 1.66 0.62 -1.79", "Si -1.29 -2.52 0.00", "Si 2.06 2.07 0.00", "Si 0.27 3.55 0.00", "Si 0.88 -3.72 0.00", "Si 3.01 -2.42 0.00", "Si 3.30 -1.02 1.90", "Si 3.30 -1.02 -1.91", "Si -3.48 0.38 1.91", "Si -3.48 0.37 -1.91", "Si -2.15 3.47 0.00", "Si -3.73 1.76 0.00"]}, "in_the_perfect_crystal": {"nearest_atoms": "6 Si at 2.45 Å", "host_atoms_that_moved_over_0.3_bonds": 0, "Lowdin_charge_e": 0.77, "moment_added_to_the_cell_muB": 0.0, "charge_correction_eV": 0.06, "atoms": ["Au 0.00 0.00 0.00", "Si -1.81 -1.28 1.04", "Si 1.81 1.28 -1.04", "Si -0.60 -2.13 -1.04", "Si 0.60 2.13 1.04", "Si 1.81 -1.28 -1.05", "Si -1.81 1.28 1.05", "Si 1.65 -1.17 2.85", "Si -1.65 1.17 -2.85", "Si 1.69 1.21 2.91", "Si -0.57 -1.99 2.92", "Si -1.69 -1.21 -2.92", "Si 0.57 1.99 -2.92", "Si 2.82 -1.99 0.96", "Si -2.82 1.99 -0.96"]}}, "notes_on_the_results": {"doubts": ["So whatever happens over about 5 Å from a core may owe more to the cell than to a lone dislocation."]}, "run_times": ["r²SCAN relaxation of the host alone in the dipole's cell, with a search for lower electronic states, in our DFT code (560 atoms): 302 s on 32 vCPUs (AMD EPYC).", "a search of a defect's sites and shapes, with the learned potential PET-MAD, 2 runs (560 to 576 atoms): 388 to 562 s each on 16 vCPUs (AMD EPYC).", "r²SCAN relaxation of the defect in the dipole's cell, with a search for lower electronic states, in our DFT code, 14 runs (561 atoms): 32 to 86 s each on one H100.", "relaxations with a learned potential, and not DFT, 16 runs (561 to 577 atoms): 4 to 29 s each on one shared H100.", "HSE06 single point of the defect in the dipole's cell, with a search for lower electronic states, in our DFT code, 3 runs (561 atoms): 50 to 52 s each on one H100.", "HSE06 single point of the host alone in the dipole's cell, with a search for lower electronic states, in our DFT code (560 atoms): 49 s on one H100.", "r²SCAN relaxation of carriers that the clean core traps, in the dipole's cell, with a search for lower electronic states, in our DFT code, 2 runs (560 atoms): 529 to 591 s each on 32 vCPUs (AMD EPYC).", "dielectric-dependent r²SCAN hybrid single point of the defect in the dipole's cell, with a search for lower electronic states, in our DFT code (561 atoms): 67 s on one H100.", "dielectric-dependent r²SCAN hybrid single point of the host alone in the dipole's cell, with a search for lower electronic states, in our DFT code (560 atoms): 56 s on one H200.", "r²SCAN relaxation of the host alone in the perfect supercell, with a search for lower electronic states, in our DFT code (576 atoms): 321 s on 32 vCPUs (AMD EPYC).", "r²SCAN relaxation of the defect in the perfect supercell, with a search for lower electronic states, in our DFT code, 14 runs (577 atoms): 32 to 75 s each on one H100.", "HSE06 single point of the defect in the perfect supercell, with a search for lower electronic states, in our DFT code, 3 runs (577 atoms): 52 to 58 s each on one H100.", "HSE06 single point of the host alone in the perfect supercell, with a search for lower electronic states, in our DFT code (576 atoms): 47 s on one H100.", "dielectric-dependent r²SCAN hybrid single point of the defect in the perfect supercell, with a search for lower electronic states, in our DFT code (577 atoms): 65 s on one H100.", "dielectric-dependent r²SCAN hybrid single point of the host alone in the perfect supercell, with a search for lower electronic states, in our DFT code (576 atoms): 56 s on one H200."]}